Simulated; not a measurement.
{"formula": "Na3SbO3", "space_group": "I-43m", "property": "Bader charges", "method": {"name": "r²SCAN, with Bader's analysis of the density", "program": "our DFT code", "known_error": "In our tests on over 100 crystals, our DFT code's and VASP's mean charges of an element differed by 0.01 e in the median, and by about 0.3 e at most, in perchlorates, where our DFT code's match a calculation with all the electrons."}, "notes": ["A Bader charge is not an oxidation state: in a salt it's usually smaller, and in an alloy it also counts how the atoms share the space.", "Our own script averages the atoms' charges, and gives any maximum of the density on a bond between two like atoms of a non-metal or metalloid to those atoms.", "The values leave out spin–orbit coupling.", "The remaining notes are on the crystal's structure and ground state.", "The gap in r²SCAN is typically 20 to 30% too narrow, by our tests."], "values": {"mean_charges_e": {"Na": 0.86, "Sb": 1.68, "O": -1.42}, "mean_basin_volumes_Å3": {"Na": 8.6, "Sb": 25.0, "O": 18.3}}, "structure": {"cell": {"a": 9.465}, "sites": [["Na", "24g", 0.1216, 0.1216, 0.3972], ["Sb", "8c", 0.3547, 0.3547, 0.3547], ["O", "24g", 0.1304, 0.1304, 0.6486]], "relaxed_in": "r²SCAN", "starting_structure": "a calculated one from the Materials Project"}, "ground_state": {"method": "r²SCAN", "program": "our DFT code", "energy_above_hull_meV_per_atom": 0, "magnetic_order": "none"}, "run_times": {"this_property": ["Our DFT code, r²SCAN single point with Bader charges (28 atoms, 5×5×5 k-mesh): 31 s on 4 vCPUs (AMD EPYC)."]}}